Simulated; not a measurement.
{"formula": "Cu2B2Se3S", "space_group": "C2", "property": "infrared spectrum", "method": {"name": "r²SCAN, from the harmonic vibrations at Γ and the Born charges", "program": "dft", "known_error": "In our tests of r²SCAN on 200 measured infrared and Raman lines of 41 crystals, half of the frequencies were within 1.6% and nine in ten within 7%, soft ones worst, but no intensity was compared with a measurement."}, "notes": ["By symmetry, the optical modes are 10A + 11B, seen in both Raman and infrared spectra.", "Only a few kinds of bond are examined in naming a mode's motion, so it may also stretch others.", "The lines are at their harmonic, transverse frequencies. Stability away from Γ wasn't calculated. Intensities are areas, averaged over directions and for a mole of the formula as it's written. A relative one has the largest as 100. Brackets give the direction of the field that is absorbed. Only the main shares of the kinetic energy are given.", "The remaining notes are on the crystal's structure and ground state.", "r²SCAN puts Cu's and Ag's filled d levels too high, so such a compound's gap is typically 0.6 to 1.1 eV too narrow, and can close."], "caution": "Some of these results are doubtful; see the notes after them.", "values": {"infrared_active_lines": 21, "strongest_line_cm-1": 492, "its_intensity_km_per_mol": 613, "total_intensity_km_per_mol": 2002, "highest_polar_longitudinal_frequency_cm-1": 630, "lines": [{"frequency_cm-1": 78, "symmetry": "A (∥ b)", "relative_intensity": 0, "raman_active": true, "kinetic_energy": "Cu 64%, Se 32%"}, {"frequency_cm-1": 89, "symmetry": "B (⊥ b)", "relative_intensity": 0, "raman_active": true, "kinetic_energy": "Cu 64%, Se 29%"}, {"frequency_cm-1": 117, "symmetry": "A (∥ b)", "relative_intensity": 0, "raman_active": true, "kinetic_energy": "Cu 90%"}, {"frequency_cm-1": 139, "symmetry": "B (⊥ b)", "relative_intensity": 0, "raman_active": true, "kinetic_energy": "Cu 57%, Se 35%"}, {"frequency_cm-1": 164, "symmetry": "A (∥ b)", "relative_intensity": 3, "raman_active": true, "kinetic_energy": "Cu 53%, Se 44%"}, {"frequency_cm-1": 170, "symmetry": "B (⊥ b)", "relative_intensity": 4, "raman_active": true, "kinetic_energy": "Cu 63%, Se 27%"}, {"frequency_cm-1": 215, "symmetry": "B (⊥ b)", "relative_intensity": 0, "raman_active": true, "kinetic_energy": "Se 72%, Cu 27%"}, {"frequency_cm-1": 218, "symmetry": "A (∥ b)", "relative_intensity": 0, "raman_active": true, "kinetic_energy": "Se 76%, Cu 22%"}, {"frequency_cm-1": 221, "symmetry": "A (∥ b)", "relative_intensity": 0, "raman_active": true, "kinetic_energy": "Se 72%, Cu 27%"}, {"frequency_cm-1": 224, "symmetry": "B (⊥ b)", "relative_intensity": 0, "raman_active": true, "kinetic_energy": "Se 86%"}, {"frequency_cm-1": 230, "symmetry": "B (⊥ b)", "relative_intensity": 0, "raman_active": true, "kinetic_energy": "Se 87%"}, {"frequency_cm-1": 234, "symmetry": "A (∥ b)", "relative_intensity": 0, "raman_active": true, "kinetic_energy": "Se 89%"}, {"frequency_cm-1": 315, "symmetry": "B (⊥ b)", "relative_intensity": 2, "raman_active": true, "kinetic_energy": "S 67%, Se 20%"}, {"frequency_cm-1": 319, "symmetry": "B (⊥ b)", "relative_intensity": 0, "raman_active": true, "kinetic_energy": "S 76%, Se 17%"}, {"frequency_cm-1": 330, "symmetry": "A (∥ b)", "relative_intensity": 0, "raman_active": true, "kinetic_energy": "S 75%"}, {"frequency_cm-1": 492, "symmetry": "B (⊥ b)", "relative_intensity": 100, "raman_active": true, "kinetic_energy": "B 88%"}, {"frequency_cm-1": 522, "symmetry": "A (∥ b)", "relative_intensity": 15, "raman_active": true, "kinetic_energy": "B 95%"}, {"frequency_cm-1": 541, "symmetry": "B (⊥ b)", "relative_intensity": 31, "raman_active": true, "kinetic_energy": "B 84%", "motion": "stretches B–S"}, {"frequency_cm-1": 578, "symmetry": "A (∥ b)", "relative_intensity": 16, "raman_active": true, "kinetic_energy": "B 97%"}, {"frequency_cm-1": 597, "symmetry": "B (⊥ b)", "relative_intensity": 87, "raman_active": true, "kinetic_energy": "B 90%"}, {"frequency_cm-1": 614, "symmetry": "A (∥ b)", "relative_intensity": 65, "raman_active": true, "kinetic_energy": "B 88%", "motion": "stretches B–S"}]}, "structure": {"cell": {"a": 10.737, "b": 5.263, "c": 5.166, "beta": 117.81}, "sites": [["Cu", "4c", 0.1166, 0, 0.8531], ["B", "4c", 0.1214, 0.4779, 0.3818], ["Se", "2a", 0, 0.6847, 0], ["Se", "4c", 0.2494, 0.233, 0.2929], ["S", "2b", 0, 0.29, 0.5]], "relaxed_in": "r²SCAN", "starting_structure": "a calculated one from the Open Quantum Materials Database"}, "ground_state": {"method": "r²SCAN", "program": "dft", "energy_above_hull_meV_per_atom": 43, "magnetic_order": "none"}, "notes_on_the_results": {"notes": ["The second strongest line, at 597 cm⁻¹, is 87% as strong as the strongest, so a small error could make them change places.", "The Born charges, as means over directions and each element's atoms, are 0.65 for Cu, 1.71 for B, −1.12 for Se and −1.36 for S. A line's dipole needn't follow from the mean Born charges, since their principal values run from −1.77 to −0.72 for Se and from −2.09 to −0.90 for S."]}, "run_times": {"this_property": ["r²SCAN DFPT Γ-point phonons, permittivity and Born charges with their ground state (8 atoms, 135 k-points, further k-points of its own for the field's response): 98 s on 4 vCPUs (AMD EPYC 9R45)."]}}